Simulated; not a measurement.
{"formula": "Rh2Ir2Pt", "space_group": "P-3m1", "property": "plasma frequency and Fermi velocity", "method": {"name": "r²SCAN", "program": "The DFT code and BoltzTraP2 26.3.1", "known_error": "In our tests on 28 metals, its plasma frequencies missed the measured ones by 13% in the median and were mostly too high, most of all in the magnets Fe and FeSn, at 1.7 and 2.6 times the measured."}, "notes": ["BoltzTraP2 interpolated the bands from 954 irreducible k-points. The sums over the Fermi surface are at 300 K, without spin–orbit coupling. The plasma frequency is Drude's, unscreened. All electrons are taken to have one mean free path λ, which isn't calculated. Correlations that make electrons heavier are left out."], "values": {"plasma_frequency_eV": 7.49, "rms_fermi_velocity_1e5_m_per_s": 4.5, "resistivity_times_mean_free_path_1e-16_ohm_m2": 4.33, "lowest_plasma_frequency_eV": 6.39, "highest_plasma_frequency_eV": 7.98, "resistivity_times_mean_free_path_along_best_axis_1e-16_ohm_m2": 3.98, "resistivity_times_mean_free_path_along_worst_axis_1e-16_ohm_m2": 5.27}, "structure": {"cell": {"a": 2.725, "c": 11.086}, "sites": [["Rh", "2d", "1/3", "2/3", 0.2049], ["Ir", "2d", "1/3", "2/3", 0.5997], ["Pt", "1a", 0, 0, 0]], "relaxed_in": "r²SCAN", "starting_structure": "a calculated one from the Alexandria database"}, "ground_state": {"method": "r²SCAN", "program": "dft", "energy_above_hull_meV_per_atom": 52, "magnetic_order": "none"}, "notes_on_the_results": {"notes": ["The plasma frequency is 7.98 eV in the ab plane and 6.39 along c, with a root mean square of 7.49. On their own k-mesh, these sums have 1.51 states per eV and atom at the Fermi level.", "The resistivity times λ is 3.98 × 10⁻¹⁶ Ω m² in the ab plane and 5.27 along c, with a harmonic mean of 4.33."]}, "run_times": {"this_property": ["r²SCAN single point with band energies, 4 runs (5 atoms, 784 k-points): from 12 s (bands at 147 k-points) to 20 s (bands at 320 k-points) on 4 vCPUs (AMD EPYC), summing to 61 s.", "r²SCAN single point with band energies (5 atoms, 784 k-points, bands at 954 k-points): 11 s on 16 vCPUs (AMD EPYC).", "BoltzTraP2, band interpolation and Boltzmann transport, 3 runs (5 atoms, 13 bands): from 13 s (147 irreducible k-points) to 27 s (954 irreducible k-points) on 4 vCPUs (AMD EPYC), summing to 57 s.", "Together these used 11 vCPU-minutes."]}}